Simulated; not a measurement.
{"formula": "Pd2Pt4Au", "space_group": "C2/m", "property": "optical response and colour of a metal", "method": {"name": "r²SCAN", "program": "dft", "known_error": "In our tests on 21 metals, its reflectance near 633 nm missed the measured one by 4 percentage points in the median, but by 19 to 28 in copper, TiN and AuAl₂, and in an earlier test by 38 in VN."}, "notes": ["The spectrum is that of independent particles, without local fields or spin–orbit coupling. The free electrons' damping isn't calculated, but taken as 0.1 eV. The transitions between bands are smeared by 0.1 eV, and their lifetimes, which would smooth peaks and dips, are left out.", "A reflectance is a flat surface's at normal incidence, and the colour is that of its mirror reflection in daylight. They and ε are means over polarisations. The film is free-standing and has that mean ε, and the sunlight is AM1.5G. The sphere is far smaller than the wavelength, and a value for a range is a mean over photon energy.", "The lowest plasmon is taken as the first energy at which ε₁ rises through zero with an ε₂ under 2, or under 5 if that zero is sharp."], "structure": {"cell": {"a": 8.802, "b": 3.949, "c": 6.289, "beta": 98.33}, "sites": [["Pd", "4i", 0.2858, 0, 0.8568], ["Pt", "4i", 0.1445, 0, 0.4322], ["Pt", "4i", 0.4292, 0, 0.2901], ["Au", "2a", 0, 0, 0]], "relaxed_in": "r²SCAN", "starting_structure": "a calculated one from the Alexandria database"}, "values": {"unscreened_plasma_energy_of_free_electrons_eV": 5.0, "least_unscreened_plasma_energy_over_polarisations_eV": 4.35, "polarisation_of_plasmon_and_onset": "in the direction in which the crystal conducts best", "lowest_plasmon_eV": null, "interband_onset_eV": null, "reflectance_percent": {"450 nm": 69, "550 nm": 74, "633 nm": 77, "650 nm": 77}, "permittivity_at_633_nm": {"ε1": -22, "ε2": 20}, "interband_ε2": {"0.5 eV": 202, "0.75 eV": 93, "1 eV": 56, "1.25 eV": 41, "1.5 eV": 31, "2 eV": 19, "3 eV": 9.9, "5 eV": 4.6}, "plasmonic_quality_−ε1/ε2_at_633_nm": 1.1, "colour_CIELAB": {"L*": 89, "a*": 0, "b*": 4, "C*": 4}, "sunlight_absorbed_by_an_opaque_piece_percent": 22, "daylight_through_a_10_nm_film_percent": 20, "width_of_hyperbolic_range_eV": 0.0, "absorption_of_a_small_sphere_in_water_um2_per_um3": {"400 to 700 nm": 13, "700 to 1350 nm": 2.1}, "mean_interband_ε2_from_800_to_2500_nm": 72}, "ground_state": {"method": "r²SCAN", "program": "dft", "energy_above_hull_meV_per_atom": 40, "magnetic_order": "none"}, "notes_on_the_results": {"notes": ["The free electrons' plasma energy is 5.00 eV (5.4 at 18° from c, 5.2 along b and 4.3 at 26° from a). The plasmon is given for light polarised in the direction in which the crystal conducts best. That polarisation's ε₁ first rises through zero at 6.18 eV, but with an ε₂ of 3.9 that is too damped to count as a plasmon. With such a loss a zero counts only if its width is under a fifth of its energy, and this one's width is more than that energy. That polarisation has no plasmon up to 24 eV.", "For light polarised in the direction in which the crystal conducts best, the ε₂ of the transitions between bands is already over 1 at 0.3 eV, the lowest energy that is looked at, so no onset is given.", "The absorption of a small sphere of it in water has no strong, clear peak between 0.5 and 5 eV, but rises to 107 μm² per μm³ by 5 eV. The sphere's plasmon needs ε₁ near −3.5 and a small ε₂.", "From 6.04 eV to 6.23 eV, ε₁ is negative for one polarisation and positive for another. But to count as hyperbolic it has to be larger in size than ε₂ in both, and no such range is 0.05 eV wide. Within that stretch it comes nearest at 6.08 eV, where ε is −0.09 + 3.9i at 7° from c and 0.08 + 3.6i nearly perpendicular to the bc plane."]}, "run_times": {"this_property": ["r²SCAN single point with independent-particle optics (7 atoms, 576 k-points, 129 bands, k·p interpolation between the k-points): 4.0 min on 4 vCPUs (AMD EPYC)."]}}